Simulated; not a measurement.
{"formula": "Eu3S4", "space_group": "I-43d", "property": "plasma frequency and Fermi velocity", "method": {"name": "r²SCAN", "program": "The DFT code and BoltzTraP2 26.3.1", "known_error": "In our tests on 28 metals, its plasma frequencies missed the measured ones by 13% in the median and were mostly too high, most of all in the magnets Fe and FeSn, at 1.7 and 2.6 times the measured."}, "notes": ["BoltzTraP2 interpolated the bands from 231 irreducible k-points. The sums over the Fermi surface are at 300 K, without spin–orbit coupling, averaged over magnetic domains. The plasma frequency is Drude's, unscreened. All electrons are taken to have one mean free path λ, which isn't calculated. Correlations that make electrons heavier are left out.", "r²SCAN puts europium's filled 4f states too high, so the real crystal may be a semiconductor, with no Fermi surface.", "These are the figures of the magnetic order that is given, and can change much with that order.", "The remaining notes are on the crystal's structure and ground state.", "r²SCAN can make the volume of a compound of divalent Eu 5% too small.", "r²SCAN can choose the wrong magnetic order in a metal."], "caution": "The crystal's structure or ground state is in some doubt; see the notes after the results.", "structure": {"cell": {"a": 8.579}, "sites": [["Eu", "12a", 0.375, 0, 0.25], ["S", "16c", 0.0721, 0.0721, 0.0721]], "relaxed_in": "r²SCAN", "starting_structure": "a measured one from the Crystallography Open Database"}, "values": {"plasma_frequency_eV": 0.71, "rms_fermi_velocity_1e5_m_per_s": 0.55, "resistivity_times_mean_free_path_1e-16_ohm_m2": 59.9, "spin_polarisation_of_current_percent": 100}, "ground_state": {"method": "r²SCAN", "program": "dft", "energy_above_hull_meV_per_atom": 0, "magnetic_order": "ferromagnetic"}, "notes_on_the_results": {"notes": ["The mean plasma frequency is 0.71 eV for the majority spin and 0.00 eV for the minority spin, which add in squares. In these sums the two spins have 1.46 and 0.00 states per eV and atom. With one relaxation time, the current's spin polarisation is 100%, in favour of the majority spin.", "The remaining notes are on the crystal's structure and ground state.", "Learned potentials relaxed some other structures of this formula and put them higher, and DFT didn't calculate them, so one may still be lower.", "In its magnetic order, a distortion shifts atoms by up to 0.01 Å, which is averaged out in the structure that is given.", "r²SCAN puts europium's filled 4f states too high, which often closes a gap, and then makes its magnetic order unreliable. In that functional the crystal's electrons nearly fill whole bands, so the real one may well be a semiconductor.", "The search for the ground state has two passes, and its times and messages cover both. That descent is used where it ends clearly lower. The competing phases had no such descent, so a magnetic one may have a lower state too, which would raise the crystal against it.", "The filling of the orbitals can lower the symmetry, and so split sites and k-points that would be equivalent. The space group, polarity and names of k-points here are those of the structure with any slight distortion averaged out. To within 0.01 Å, the relaxed atoms themselves have the space group R3c."]}, "run_times": {"this_property": ["r²SCAN single point with band energies, 3 runs (14 atoms, 256 k-points, spin-polarised): from 2.5 min (bands at 43 k-points) to 8.5 min (bands at 85 k-points) on 4 vCPUs (Intel Xeon), summing to 16 min.", "r²SCAN single point with band energies, 2 runs (14 atoms, 256 k-points, bands at 320 k-points, spin-polarised): 2.5 to 2.6 min each on 16 vCPUs (Intel Xeon).", "BoltzTraP2, band interpolation and Boltzmann transport, 3 runs (14 atoms, 17 bands): from 7 s (231 irreducible k-points) to 9 s (85 irreducible k-points) on 4 vCPUs, summing to 24 s.", "Together these used 2.5 vCPU-hours."]}}